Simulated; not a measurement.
{"layers_of": "PF3", "formula": "PF3", "series": "Only the coverage changes.", "face": "PtSi(011)", "about": "Part of a network of reactions for the thermal atomic layer deposition of PtSi on itself. The slab was cut from the crystal at rev-vdW-DF2's lattice (a = 5.657, b = 3.626, c = 5.967 Å), and is 8.2 Å thick, with its lowest 50% of atoms held and Si outermost. In rev-vdW-DF2 it had the lowest surface energy of 37 endings of 9 low-index faces that aren't polar, each in its smallest cell, at chemical potentials midway between those of the film's equilibria with its two neighbouring solids. In rev-vdW-DF2's tests of this slab with Cl, CO and an adatom, a finer k-mesh than the energies' moved an energy of adsorption by up to 0.02 eV (1.4%), and more held layers by 0.11 eV (9.7%), where the percentages are of those energies' mean size.", "method": "Plane-wave PAW DFT in our DFT code. rev-vdW-DF2 made the structures and vibrations, from starts that learned potentials proposed, and r²SCAN+rVV10, optB88-vdW and RPBE are single points on those structures. optB88-vdW is close kin to rev-vdW-DF2, so their agreement shows little. RPBE has no dispersion, so it binds large fragments too weakly, to the slab and to each other. A star marks what is adsorbed. Energies are electronic, with no zero-point energy unless they say so. PET-MAD ran with D3 dispersion. The slab is Pt48Si48, with its lowest 48 atoms held, in a cell of 1.58 nm² by 25 Å, with a dipole correction. Its k-mesh is 2×2 shifted for structures and 2×2 shifted for energies, which are extrapolated from a Gaussian smearing of 0.2 eV. Each energy had a search for lower electronic states. rev-vdW-DF2's also tested for a magnet, and the other methods have spin only where it found one. Each layer is the lowest that was found with every copy whole and touching the slab, and with no atom of the slab over about 1.8 Å from its site. It has to repeat with the cell, so an order that doesn't fit is missed. Copies may not come within bonding distance, of about 1.25 single bonds, except by metal, Si or B atoms, or as bare P. Nothing here tests a layer against breaking up, or against a compound of the film.", "known_errors": ["Against 9 binding energies of H, O and small molecules on Ru, Rh and Ir, derived from measurements, the mean absolute error was 0.33 eV (29% of the mean size) in rev-vdW-DF2, 0.49 (43%) in r²SCAN+rVV10, 0.33 (29%) in optB88-vdW and 0.29 (25%) in RPBE. In rev-vdW-DF2, all of them were too strong. RPBE's error is mostly that of NH₃ and two alkanes, which it binds too weakly or not at all. In rev-vdW-DF2, 7 differences between them of over 0.2 eV (0.61 on average) were 25% off, and 100% had the right sign. So rev-vdW-DF2 missed our pass mark (0.2 eV and 25%, with differences under 50% off and 85% right in sign). Trends between faces are barely tested. No measured case had a halogen, a precursor or a large ligand, or was on Mo or a compound.", "Against the 7 densest layers seen in vacuum on Ru and Rh, the mean absolute error was 0.10 of a layer (17% of the mean size) in rev-vdW-DF2, 0.14 (23%) in r²SCAN+rVV10, 0.10 (17%) in optB88-vdW and 0.08 (14%) in RPBE. Ours end where one more molecule binds by under 30 kT, partly at assumed temperatures, and Cl's and Br's were 56% and 31% too dense in rev-vdW-DF2, though slow sticking may limit the measured ones. Against 2 measured falls of binding with coverage on Ru, the mean absolute error was 0.18 eV (41% of the mean size) in rev-vdW-DF2, 0.15 (34%) in r²SCAN+rVV10, 0.18 (40%) in optB88-vdW and 0.07 (16%) in RPBE. So rev-vdW-DF2 met our pass mark (20% in the layers, and 0.2 eV and 50% in the falls). No measured case was of a large ligand, or on Mo or a compound.", "For 42 random fragments and faces, a search twice as long from another seed differed by 0.010 eV a copy on average over 216 counts (4% of their mean change with coverage), and 0.24 at worst, where no atom of the slab had moved by over 0.8 Å. Where one had, it was 0.037 eV a copy on average over 69 counts (11% of their mean change with coverage), and 0.23 at worst.", "In 54 random cases with no spin in the narrower cells, VASP's r²SCAN+rVV10 gave the changes in a copy's mean energy with coverage within 0.011 eV of this program's on average (2.4% of their mean size), and 0.05 eV at worst."], "search": "At each count the learned potential PET-MAD began 80 to 96 relaxations, of ordered and random arrangements and of changes to the lowest. Another learned potential also ranked the lowest, with short anneals. DFT relaxed up to 5 of each count, and a lower one may exist.", "reaction": "PF3(g) → PF3*", "how_to_read": "A further copy's energy is the mean for those added since the row before. Structures have z from the clean slab's highest atom. Only the last listed copy vibrates, with everything else still, and it needn't be a typical one.", "clean_face_in_rev-vdW-DF2": {"sides_Å": [[13.3, 0.0], [-5.96, 11.88]], "repeats_of_its_smallest_cell": 4, "work_function_eV": 5.07}, "layers": [{"copies": 1, "per_nm²": 0.6, "in_rev-vdW-DF2": {"copies_by_their_bonds": {"P to 1 Pt": 1}, "bonds_to_the_slab_Å": {"P–Pt": "2.29"}, "mean_bader_charge_e": 0.1, "work_function_eV": 5.03, "largest_move_of_a_slab_atom_Å": 0.3, "the_last_copy's_wavenumbers_cm-1": "40 61 63 158 174 177 335 350 476 816 833 845", "structure_Å": "F 5.81 12.50 2.10; P 6.10 11.07 1.52; F 4.83 10.32 2.07; F 7.12 10.59 2.62"}}, {"copies": 2, "per_nm²": 1.3, "in_rev-vdW-DF2": {"copies_by_their_bonds": {"P to 1 Si": 2}, "bonds_to_the_slab_Å": {"P–Si": "2.27"}, "to_the_nearest_other_copy_Å": "3.78", "mean_bader_charge_e": -0.18, "work_function_eV": 4.58, "largest_move_of_a_slab_atom_Å": 0.24, "the_last_copy's_wavenumbers_cm-1": "30 33 35 130 137 151 323 326 461 816 865 868", "structure_Å": "F 5.46 7.42 2.78; P 4.46 6.56 1.94; F 4.31 5.31 2.87; F 3.12 7.30 2.25; F 10.25 4.47 2.77; P 9.25 3.60 1.93; F 9.10 2.36 2.87; F 7.91 4.34 2.24"}}, {"copies": 3, "per_nm²": 1.9, "in_rev-vdW-DF2": {"copies_by_their_bonds": {"P to 1 Si": 3}, "bonds_to_the_slab_Å": {"P–Si": "2.27"}, "to_the_nearest_other_copy_Å": "3.23 to 3.27", "mean_bader_charge_e": -0.2, "work_function_eV": 4.41, "largest_move_of_a_slab_atom_Å": 0.25, "the_last_copy's_wavenumbers_cm-1": "29 34 38 129 140 149 324 327 461 815 863 867", "structure_Å": "F 1.82 1.49 2.76; P 0.81 0.64 1.92; F 0.63 -0.59 2.87; F -0.52 1.42 2.23; F -1.40 4.75 2.89; P -0.37 5.45 1.94; F 0.90 4.59 2.25; F -0.04 6.72 2.79; F 3.09 7.28 2.22; P 4.46 6.58 1.91; F 4.33 5.34 2.86; F 5.42 7.47 2.76"}}, {"copies": 4, "per_nm²": 2.5, "in_rev-vdW-DF2": {"copies_by_their_bonds": {"P to 1 Si": 2, "P to 1 Pt": 1, "P to 2 Si": 1}, "bonds_to_the_slab_Å": {"P–Pt": "2.27", "P–Si": "2.27 to 2.53"}, "to_the_nearest_other_copy_Å": "2.88 to 3.10", "mean_bader_charge_e": -0.14, "work_function_eV": 4.85, "largest_move_of_a_slab_atom_Å": 0.44, "the_last_copy_is_bonded": "P to 2 Si", "the_last_copy's_wavenumbers_cm-1": "25 29 78 118 171 186 319 365 463 692 733 795", "structure_Å": "F -1.47 4.75 2.86; P -0.42 5.47 1.95; F 0.85 4.63 2.27; F -0.14 6.75 2.79; F 3.41 1.90 2.93; P 4.44 2.56 1.96; F 5.72 1.73 2.29; F 4.74 3.88 2.73; F 9.21 6.26 2.18; P 7.78 5.99 1.61; F 7.59 4.51 2.12; F 6.95 6.71 2.73; F -4.31 9.14 2.81; P -4.99 10.38 2.03; F -4.21 11.43 2.99; F -6.37 10.50 2.80"}}, {"copies": 5, "per_nm²": 3.2, "in_rev-vdW-DF2": {"copies_by_their_bonds": {"P to 1 Pt": 2, "P to 1 Si": 2, "P to 2 Si": 1}, "bonds_to_the_slab_Å": {"P–Pt": "2.27 to 2.29", "P–Si": "2.27 to 2.52"}, "to_the_nearest_other_copy_Å": "2.87 to 3.08", "mean_bader_charge_e": -0.09, "work_function_eV": 4.82, "largest_move_of_a_slab_atom_Å": 0.45, "the_last_copy_is_bonded": "P to 1 Pt", "the_last_copy's_wavenumbers_cm-1": "48 64 66 158 173 177 334 350 475 804 822 843"}}, {"copies": 6, "per_nm²": 3.8, "in_rev-vdW-DF2": {"copies_by_their_bonds": {"P to 2 Si": 2, "P to 1 Si": 2, "P to 1 Pt": 2}, "bonds_to_the_slab_Å": {"P–Pt": "2.27", "P–Si": "2.28 to 2.52"}, "to_the_nearest_other_copy_Å": "2.84 to 2.98", "mean_bader_charge_e": -0.11, "work_function_eV": 5.01, "largest_move_of_a_slab_atom_Å": 0.44, "the_last_copy_is_bonded": "P to 1 Si", "the_last_copy's_wavenumbers_cm-1": "37 40 57 126 139 148 324 332 461 822 876 885", "structure_Å": "F 10.26 0.27 2.73; P 9.47 1.47 2.01; F 10.20 2.56 2.98; F 8.11 1.50 2.84; F 4.74 3.84 2.76; P 4.20 2.58 2.02; F 2.97 2.23 2.90; F 5.22 1.50 2.49; F 4.40 9.20 2.18; P 2.95 8.98 1.63; F 2.70 7.53 2.18; F 2.15 9.77 2.73; F 9.18 6.24 2.20; P 7.75 5.96 1.61; F 7.59 4.47 2.08; F 6.90 6.65 2.74; F 9.38 11.32 2.86; P 8.38 10.37 2.01; F 7.07 10.67 2.85; F 8.91 9.07 2.82; F -0.16 6.89 2.75; P -0.42 5.56 1.97; F -1.42 4.86 2.92; F 0.89 4.77 2.30"}}, {"copies": 7, "per_nm²": 4.4, "in_rev-vdW-DF2": {"copies_by_their_bonds": {"P to 1 Pt": 3, "P to 1 Si": 2, "P to 2 Si": 2}, "bonds_to_the_slab_Å": {"P–Pt": "2.25 to 2.28", "P–Si": "2.28 to 2.56"}, "to_the_nearest_other_copy_Å": "2.71 to 2.91", "mean_bader_charge_e": -0.08, "work_function_eV": 4.98, "largest_move_of_a_slab_atom_Å": 0.55, "the_last_copy_is_bonded": "P to 1 Pt", "the_last_copy's_wavenumbers_cm-1": "60 68 94 163 169 181 339 350 477 807 830 839", "structure_Å": "F 8.30 6.45 2.25; P 7.90 7.93 1.98; F 6.75 8.11 3.03; F 9.07 8.68 2.68; F 1.25 2.09 2.66; P 2.59 1.49 2.04; F 3.54 2.30 3.07; F 2.79 0.14 2.88; F 6.86 3.46 2.26; P 7.28 2.09 1.62; F 6.05 1.21 2.07; F 8.30 1.61 2.73; F 5.70 12.75 2.16; P 6.12 11.32 1.67; F 4.92 10.49 2.26; F 7.18 11.00 2.81; F 0.98 10.23 2.79; P -0.05 9.36 1.99; F -0.08 8.07 2.87; F -1.39 10.03 2.43; F 9.74 4.16 2.97; P 10.99 4.58 2.02; F 11.18 5.95 2.87; F 12.06 3.67 2.75; F 1.20 5.03 2.21; P 2.57 5.48 1.58; F 2.51 7.01 1.97; F 3.51 5.01 2.74"}}, {"copies": 8, "per_nm²": 5.1, "in_rev-vdW-DF2": {"copies_by_their_bonds": {"P to 2 Si": 4, "P to 1 Pt": 4}, "bonds_to_the_slab_Å": {"P–Pt": "2.26", "P–Si": "2.51 to 2.55"}, "to_the_nearest_other_copy_Å": "2.67", "mean_bader_charge_e": -0.05, "work_function_eV": 5.63, "largest_move_of_a_slab_atom_Å": 0.52, "the_last_copy_is_bonded": "P to 1 Pt", "the_last_copy's_wavenumbers_cm-1": "65 91 102 172 178 189 351 356 482 825 859 870", "structure_Å": "F 4.75 3.48 3.03; P 4.21 4.61 2.03; F 4.77 5.78 3.00; F 2.71 4.76 2.51; F 3.66 -1.36 2.16; P 4.12 0.05 1.64; F 3.57 0.95 2.80; F 5.61 -0.02 2.08; F 7.32 4.58 2.16; P 7.78 5.99 1.64; F 7.24 6.89 2.80; F 9.28 5.92 2.09; F -1.16 1.61 2.16; P -0.70 3.02 1.64; F -1.24 3.92 2.80; F 0.80 2.95 2.08; F 9.59 2.80 3.00; P 9.03 1.63 2.03; F 9.57 0.50 3.03; F 7.53 1.79 2.51; F 8.45 11.71 3.00; P 7.89 10.54 2.03; F 8.43 9.41 3.03; F 6.39 10.70 2.51; F -0.04 8.75 3.00; P -0.60 7.58 2.03; F -2.10 7.73 2.51; F -0.06 6.45 3.03; F 2.51 7.56 2.16; P 2.97 8.96 1.64; F 2.42 9.86 2.79; F 4.46 8.90 2.09"}}], "denser_layers": "With 9 copies DFT's relaxations left no such layer: a copy rose out of contact with the slab (6 starts); two copies came within bonding distance (1 start). So the last row is where the search ended, and a real layer may saturate before or after it.", "run_times": ["a search for a fragment's layers with the learned potential PET-MAD (144 atoms): 4,446 s on 16 vCPUs (AMD EPYC).", "anneals by molecular dynamics, and relaxations with a learned potential, and not DFT, 9 runs (100 to 132 atoms): 92 to 162 s each on one shared H100.", "relaxations with a learned potential, and not DFT, 9 runs (100 to 132 atoms): 2 to 4 s each on one shared H100.", "rev-vdW-DF2 relaxation of a slab in our DFT code, 42 runs (96 to 132 atoms): 43 to 1,087 s each on 16 vCPUs (AMD EPYC).", "rev-vdW-DF2 single point on a slab in our DFT code, with a search for lower electronic states, 10 runs (96 to 128 atoms): 25 to 618 s each on 16 vCPUs (AMD EPYC).", "r²SCAN+rVV10 single point on a slab in our DFT code, with a search for lower electronic states, 9 runs (96 to 128 atoms): 137 to 312 s each on 16 vCPUs (AMD EPYC).", "optB88-vdW single point on a slab in our DFT code, with a search for lower electronic states, 9 runs (96 to 128 atoms): 42 to 80 s each on 16 vCPUs (AMD EPYC).", "RPBE single point on a slab in our DFT code, with a search for lower electronic states, 9 runs (96 to 128 atoms): 25 to 73 s each on 16 vCPUs (AMD EPYC, Intel Xeon).", "rev-vdW-DF2 force constants of an adsorbate by finite differences in our DFT code, 8 runs (100 to 128 atoms): 419 to 871 s each on 16 vCPUs (AMD EPYC)."]}